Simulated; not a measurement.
{"formula": "Na4AuTl", "space_group": "Fmmm", "property": "optical response and colour of a metal", "method": {"name": "r²SCAN", "program": "dft", "known_error": "In our tests on 21 metals, its reflectance near 633 nm missed the measured one by 4 percentage points in the median, but by 19 to 28 in copper, TiN and AuAl₂, and in an earlier test by 38 in VN."}, "notes": ["The spectrum is that of independent particles, without local fields or spin–orbit coupling. The free electrons' damping isn't calculated, but taken as 0.1 eV. The transitions between bands are smeared by 0.1 eV, and their lifetimes, which would smooth peaks and dips, are left out.", "A reflectance is a flat surface's at normal incidence, and the colour is that of its mirror reflection in daylight. They and ε are means over polarisations. The film is free-standing and has that mean ε, and the sunlight is AM1.5G. The sphere is far smaller than the wavelength, and a value for a range is a mean over photon energy. The dip is the lowest clear local minimum from 390 to 750 nm, and its place is only rough.", "The lowest plasmon is taken as the first energy at which ε₁ rises through zero with an ε₂ under 2, or under 5 if that zero is sharp. The strongest peak of energy loss can lie far higher. Over 8 eV ε₁ often grazes zero, so the plasmon can be many eV wide, and another zero could have counted. Its energy hasn't been tested against measurement."], "values": {"unscreened_plasma_energy_of_free_electrons_eV": 3.87, "least_unscreened_plasma_energy_over_polarisations_eV": 3.02, "polarisation_of_plasmon_and_onset": "along a", "lowest_plasmon_eV": 8.5, "interband_onset_eV": null, "reflectance_percent": {"450 nm": 70, "550 nm": 75, "633 nm": 72, "650 nm": 70}, "permittivity_at_633_nm": {"ε1": -14, "ε2": 16}, "dip_in_reflectance": {"wavelength_nm": 700, "reflectance_percent": 64}, "interband_ε2": {"0.5 eV": 34, "0.75 eV": 29, "1 eV": 43, "1.25 eV": 28, "1.5 eV": 18, "2 eV": 14, "3 eV": 3.1, "5 eV": 1.8}, "plasmonic_quality_−ε1/ε2_at_633_nm": 0.87, "colour_CIELAB": {"L*": 89, "a*": -3, "b*": 3, "C*": 4}, "sunlight_absorbed_by_an_opaque_piece_percent": 31, "daylight_through_a_10_nm_film_percent": 37, "width_of_hyperbolic_range_eV": 0.0, "absorption_of_a_small_sphere_in_water_um2_per_um3": {"400 to 700 nm": 33, "700 to 1350 nm": 5.4}, "mean_interband_ε2_from_800_to_2500_nm": 30}, "structure": {"cell": {"a": 5.485, "b": 9.877, "c": 23.288}, "sites": [["Na", "8h", 0, 0.164, 0], ["Na", "8i", 0, 0, 0.2949], ["Na", "16m", 0, 0.1676, 0.138], ["Au", "8f", 0.25, 0.25, 0.25], ["Tl", "8i", 0, 0, 0.4343]], "relaxed_in": "r²SCAN", "starting_structure": "a calculated one from the Materials Project"}, "ground_state": {"method": "r²SCAN", "program": "dft", "energy_above_hull_meV_per_atom": 1, "magnetic_order": "none"}, "notes_on_the_results": {"notes": ["The free electrons' plasma energy is 3.87 eV (4.9 along a, 3.4 along b and 3.0 along c). The plasmon is given for light polarised along a, where the crystal conducts best. With the transitions between bands, the lowest plasmon lies at 8.50 eV, where that polarisation's ε₁ rises through zero and ε₂, with the free electrons' part, is 0.41.", "Up to 8 eV, the mean ε₂ of the transitions between bands has a local peak of 43 at 1.0 eV. For light polarised along a, the ε₂ of the transitions between bands is already over 1 at 0.3 eV, the lowest energy that is looked at, so no onset is given. A clear window, in which it stays under 1 just above the plasmon, is looked for only where the plasmon lies under 5 eV.", "At 633 nm, by axis, ε is −13 + 20i along a, −12 + 20i along b and −17 + 8.7i along c. Depending on the polarisation, it reflects 69% along a, 68% along b and 81% along c, a contrast of 13 points.", "Between 0.5 and 5 eV, a small sphere of it in water absorbs with its most prominent peak at 3.32 eV, where its cross-section for each volume is 141 μm² per μm³ and ε is −3.2 + 1.6i for the polarisation that absorbs most. The sphere's plasmon needs ε₁ near −3.5 and a small ε₂.", "From 1.16 eV to 1.76 eV, ε₁ is negative for one polarisation and positive for another, and that is the widest of several such stretches. But to count as hyperbolic it has to be larger in size than ε₂ in both, and no such range is 0.05 eV wide. Within that stretch it comes nearest at 1.40 eV, where ε is −16 + 16i along a, 2.2 + 18i along b and −30 + 30i along c."]}, "run_times": {"this_property": ["r²SCAN single point with independent-particle optics (12 atoms, 225 k-points, 87 empty bands): 64 min on 4 vCPUs (AMD EPYC)."]}}